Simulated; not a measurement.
{"material": "amorphous SiO₂/largely crystalline HfO₂ with an oxide layer of 75% Tc and 25% Nb", "family": "dipole layers between amorphous silica and largely crystalline hafnia", "design": {"dopant": "Nb", "codopant": "Tc", "share": 75}, "added_cations_1e14_per_cm2": {"Nb": 1.81, "Tc": 5.44}, "method": "Learned potentials made this structure. NEP89 quenched the two films, and PET-MAD relaxed them, and then, with every mass set to 25 u, melted the middle of the stack at 5000 K, held it at 3200 K for 4.5 ps, cooled it to 1400 K in 9 ps and then to 100 K, and relaxed it. r²SCAN at 500 eV (PAW, Γ point, dipole correction) then relaxed it for up to 12 steps, towards 0.12 eV/Å. Atoms tagged 0 stayed where the potentials put them, and those tagged 2 moved as one body. The undoped stacks' and crystalline oxides' values were calculated beforehand in the DFT code, with the same PAW files. A threshold shift is the vacuum step of a blank, which is the same stack with a layer of HfO₂, less this stack's. In trials with Tc alone, no chain of bonds joined the silica to the hafnia in 8 of 11 cells. The shift of such a cell is that of two separate faces with the oxide between them, and not of a bonded gate stack.", "check_against_measurements": "This method missed its check: for six elements, differences between mean shifts were 0.32 V off, where 0.25 was allowed and predicting no change gives 0.44. That supports a large change's direction, and not its size. The other quantities are unchecked. No measured shift was compared for Nb. No measured shift was compared for Tc.", "limits": "There is no silicon channel, gate metal or fixed charge, and the layer was put at the interface by hand. The potentials have no explicit long-range electrostatics. PET-MAD's energies favour large dipoles more than r²SCAN's do, so it probably exaggerates differences between layers. The slab's free faces can set its gap. The melt's height is fixed by an assumed volume for each oxide, which the added thickness mostly repeats.", "note": "This is one small glass. Its step scatters from glass to glass by 0.6 to 1.2 V, depending on the layer, so only the mean of many is a prediction. A state's shares are as the DFT code divides it among the atoms, and another division would give other shares.", "zero_of_the_shifts": "The blank only adds HfO₂ to HfO₂, which should shift nothing, yet its vacuum step lies 0.26 ± 0.05 V from that of the stack with no layer, for an unknown cause. So the zero of these shifts is unsure by about that much, and those from the blank were mostly more negative than the measured ones.", "left_out_of_the_mean_because": "the gap was under 0.2 eV", "r2SCAN": {"vacuum_step_hafnia_less_silica_eV": -3.088, "slab_gap_eV": 0.018, "highest_filled_state_shares": {"O": 0.96, "Si": 0.03, "Hf": 0.0, "Tc": 0.0, "Nb": 0.0}, "lowest_empty_state_shares": {"O": 0.45, "Si": 0.0, "Hf": 0.03, "Tc": 0.52, "Nb": 0.0}, "threshold_shift_V": 1.161, "largest_force_left_eV_per_angstrom": 0.046, "dopants": {"Nb": {"effective_coordination_number": 4.29, "oxygen_bond_angstrom": 1.895, "share_of_its_oxygens_on_Si": 0.1, "share_of_its_oxygens_on_Hf": 0.6}, "Tc": {"effective_coordination_number": 3.93, "oxygen_bond_angstrom": 1.736, "share_of_its_oxygens_on_Si": 0.0, "share_of_its_oxygens_on_Hf": 0.48}}, "Si_O_Si_bridges": 48, "oxygens_on_one_Si": 1, "O_O_bonds": 0}, "structure_from_the_learned_potentials": {"cell_angstrom": [10.5, 10.5, 32.0], "elements": "O O O O Si O O Si Si Si O O Si O O O O Si Si O O O O O Si Si O Si O O O O O Si Si Si O Si Si Si Si O O O O O O Si O O O O O O O O O O Si Si Si O O Si O O Si O O O Si O O O O O Hf O O Hf O O O O Hf O O O O O O O Hf O Hf O Hf O O Hf O O Hf Hf Hf Hf O Hf Hf O O Hf O O Hf O O O O O O Hf Hf O Hf O O O O O Hf Hf Hf O O Hf O Hf O O Hf O O O Tc O Tc O O Tc O Tc O O O O O O O Nb O O O O O O O O O Tc O O O O Nb Tc O O", "tags": "1011010000011000100100010110010101111111100011011001010111101110100100012111122221221221111122111222111211122112121221212111211212122222122112221111111111111111111111111111111111", "positions_angstrom": [[2.05, 6.952, 10.507], [8.428, 9.501, 7.512], [1.214, 2.416, 9.73], [0.858, 6.228, 12.742], [6.46, 1.243, 6.036], [7.66, 6.735, 11.911], [7.334, 5.438, 5.753], [0.918, 10.482, 6.55], [5.293, 10.36, 8.28], [8.407, 6.592, 6.211], [3.147, 2.494, 6.119], [8.188, 7.37, 19.82], [6.835, 7.935, 11.188], [2.041, 4.934, 6.089], [6.105, 4.55, 8.002], [6.341, 0.931, 7.628], [5.202, 10.383, 9.866], [0.314, 2.493, 8.362], [7.405, 8.448, 8.208], [1.822, 9.801, 10.149], [0.814, 1.424, 7.272], [8.409, 8.034, 5.38], [5.873, 8.886, 7.819], [4.413, 5.131, 10.207], [0.693, 5.272, 6.957], [5.35, 10.41, 11.492], [5.674, 1.432, 12.007], [3.574, 0.929, 6.164], [9.287, 2.164, 8.756], [5.382, 2.78, 9.775], [3.861, 0.274, 7.64], [3.864, 10.062, 12.008], [2.281, 0.068, 5.652], [0.486, 9.4, 9.321], [2.052, 7.141, 12.13], [0.038, 5.012, 12.01], [5.73, 5.317, 12.465], [0.729, 6.576, 9.674], [9.039, 1.257, 10.075], [7.41, 5.091, 12.458], [2.287, 10.048, 11.693], [7.872, 6.982, 7.703], [10.147, 10.115, 5.601], [5.003, 0.852, 5.366], [6.484, 9.341, 11.986], [10.374, 7.942, 9.625], [0.218, 3.897, 7.621], [6.458, 2.406, 10.952], [1.7, 1.039, 12.046], [9.927, 5.966, 6.186], [1.153, 6.205, 8.184], [5.356, 7.386, 10.813], [7.592, 0.254, 5.375], [1.801, 8.709, 12.507], [3.555, 4.084, 8.129], [7.474, 1.284, 10.318], [3.493, 6.518, 12.482], [7.24, 3.695, 11.478], [0.848, 2.24, 11.343], [6.264, 4.364, 6.371], [4.716, 6.064, 11.504], [9.772, 10.363, 9.751], [10.427, 5.386, 10.406], [4.898, 4.13, 9.043], [9.774, 1.855, 11.385], [6.743, 2.852, 5.921], [3.355, 4.049, 6.504], [0.979, 3.66, 12.104], [0.94, 9.397, 7.754], [4.732, 4.597, 5.815], [8.635, 9.6, 5.903], [7.551, 8.424, 9.808], [4.552, 9.579, 24.819], [7.048, 10.13, 18.141], [6.295, 5.315, 18.944], [5.902, 7.796, 23.162], [9.591, 7.932, 21.361], [7.321, 0.833, 26.579], [2.023, 9.577, 24.613], [0.781, 2.579, 26.201], [7.321, 7.835, 26.59], [4.682, 1.028, 19.245], [7.32, 4.328, 26.585], [4.878, 4.333, 26.627], [4.365, 0.894, 21.336], [4.877, 7.827, 26.63], [4.556, 2.581, 24.814], [7.257, 4.659, 14.123], [0.294, 2.582, 20.943], [8.538, 4.025, 23.0], [6.83, 2.292, 18.228], [5.811, 4.439, 22.903], [6.026, 2.58, 26.208], [9.799, 9.579, 24.822], [4.255, 4.243, 21.194], [0.121, 6.719, 18.248], [1.682, 9.607, 22.495], [4.879, 0.832, 26.63], [7.272, 6.088, 24.63], [6.024, 9.579, 26.211], [3.161, 7.747, 22.713], [5.588, 9.349, 21.02], [7.006, 9.634, 22.569], [0.776, 6.08, 26.204], [1.683, 2.533, 22.52], [9.609, 0.864, 21.046], [5.836, 0.808, 22.737], [3.438, 7.83, 25.098], [6.02, 6.08, 26.211], [3.187, 4.414, 22.908], [8.077, 9.631, 20.813], [8.685, 7.831, 25.112], [8.365, 0.788, 22.889], [7.27, 9.581, 24.626], [7.078, 2.542, 22.518], [4.555, 6.082, 24.811], [10.133, 4.333, 26.632], [1.168, 4.362, 19.104], [2.074, 7.833, 26.577], [3.055, 9.793, 20.992], [9.801, 6.083, 24.818], [1.68, 6.094, 22.484], [9.637, 4.184, 21.318], [4.226, 3.668, 18.918], [3.441, 4.331, 25.096], [8.582, 7.522, 15.22], [2.767, 5.8, 20.644], [2.027, 2.582, 24.613], [9.478, 0.782, 19.087], [2.074, 4.327, 26.57], [3.939, 7.949, 20.725], [3.443, 0.83, 25.096], [8.689, 4.332, 25.11], [10.134, 0.831, 26.63], [9.803, 2.583, 24.818], [0.779, 9.577, 26.203], [0.592, 0.822, 22.666], [8.691, 0.831, 25.108], [2.074, 0.828, 26.567], [9.219, 10.14, 16.265], [8.451, 1.013, 17.469], [2.025, 6.086, 24.617], [10.132, 7.828, 26.634], [7.276, 2.586, 24.624], [6.387, 6.16, 22.733], [2.632, 6.022, 17.636], [1.614, 6.307, 18.914], [10.003, 2.665, 17.353], [7.807, 6.044, 21.85], [9.67, 8.803, 15.091], [7.328, 7.446, 17.711], [5.067, 2.342, 18.133], [5.565, 2.714, 21.14], [2.194, 7.865, 19.526], [8.853, 4.941, 19.518], [4.354, 1.725, 16.757], [9.641, 9.381, 13.514], [5.136, 7.97, 19.059], [3.125, 0.849, 23.0], [6.804, 8.779, 19.312], [0.105, 6.143, 21.003], [1.986, 3.526, 16.558], [5.158, 6.223, 21.297], [0.662, 4.332, 22.731], [9.09, 4.841, 12.613], [8.518, 8.189, 22.991], [7.883, 2.165, 15.791], [0.198, 9.525, 20.983], [5.618, 3.88, 16.544], [7.779, 5.896, 18.467], [0.64, 7.828, 22.803], [8.263, 5.073, 16.952], [3.058, 2.536, 21.059], [1.858, 1.636, 18.47], [7.22, 3.871, 15.753], [1.118, 3.021, 17.89], [8.299, 2.548, 20.952], [0.716, 8.247, 15.464]]}, "structure_after_r2SCAN": {"cell_angstrom": [10.5, 10.5, 32.0], "elements": "O O O O Si O O Si Si Si O O Si O O O O Si Si O O O O O Si Si O Si O O O O O Si Si Si O Si Si Si Si O O O O O O Si O O O O O O O O O O Si Si Si O O Si O O Si O O O Si O O O O O Hf O O Hf O O O O Hf O O O O O O O Hf O Hf O Hf O O Hf O O Hf Hf Hf Hf O Hf Hf O O Hf O O Hf O O O O O O Hf Hf O Hf O O O O O Hf Hf Hf O O Hf O Hf O O Hf O O O Tc O Tc O O Tc O Tc O O O O O O O Nb O O O O O O O O O Tc O O O O Nb Tc O O", "tags": "1011010000011000100100010110010101111111100011011001010111101110100100012111122221221221111122111222111211122112121221212111211212122222122112221111111111111111111111111111111111", "positions_angstrom": [[2.051, 6.924, 10.523], [8.428, 9.501, 7.512], [1.221, 2.424, 9.732], [0.86, 6.206, 12.76], [6.46, 1.243, 6.036], [7.65, 6.766, 11.92], [7.334, 5.438, 5.753], [0.918, 10.482, 6.55], [5.293, 10.36, 8.28], [8.407, 6.592, 6.211], [3.147, 2.494, 6.119], [8.61, 8.003, 20.078], [6.825, 7.962, 11.175], [2.041, 4.934, 6.089], [6.105, 4.55, 8.002], [6.341, 0.931, 7.628], [5.214, 10.398, 9.872], [0.314, 2.493, 8.362], [7.405, 8.448, 8.208], [1.812, 9.778, 10.152], [0.814, 1.424, 7.272], [8.409, 8.034, 5.38], [5.873, 8.886, 7.819], [4.405, 5.124, 10.225], [0.693, 5.272, 6.957], [5.325, 10.402, 11.49], [5.64, 1.416, 12.026], [3.574, 0.929, 6.164], [9.287, 2.164, 8.756], [5.4, 2.817, 9.827], [3.861, 0.274, 7.64], [3.85, 10.011, 11.997], [2.281, 0.068, 5.652], [0.475, 9.396, 9.31], [2.04, 7.135, 12.136], [0.058, 4.995, 12.0], [5.723, 5.311, 12.454], [0.728, 6.573, 9.667], [9.049, 1.26, 10.072], [7.436, 5.167, 12.488], [2.27, 10.032, 11.686], [7.872, 6.982, 7.703], [10.147, 10.115, 5.601], [5.003, 0.852, 5.366], [6.468, 9.343, 11.997], [10.374, 7.936, 9.642], [0.218, 3.897, 7.621], [6.445, 2.395, 11.001], [1.722, 1.036, 12.038], [9.927, 5.966, 6.186], [1.153, 6.205, 8.184], [5.352, 7.387, 10.815], [7.592, 0.254, 5.375], [1.767, 8.698, 12.515], [3.555, 4.084, 8.129], [7.491, 1.322, 10.372], [3.496, 6.53, 12.502], [7.188, 3.692, 11.627], [0.862, 2.232, 11.333], [6.264, 4.364, 6.371], [4.689, 6.081, 11.492], [9.763, 10.356, 9.758], [10.434, 5.38, 10.414], [4.898, 4.13, 9.043], [9.788, 1.856, 11.383], [6.743, 2.852, 5.921], [3.355, 4.049, 6.504], [0.984, 3.646, 12.12], [0.94, 9.397, 7.754], [4.732, 4.597, 5.815], [8.635, 9.6, 5.903], [7.551, 8.435, 9.813], [4.979, 10.222, 25.06], [7.427, 10.801, 18.417], [6.728, 6.031, 19.108], [6.347, 8.434, 23.433], [10.013, 8.58, 21.585], [7.748, 1.476, 26.82], [2.45, 10.22, 24.854], [1.208, 3.222, 26.442], [7.748, 8.478, 26.832], [5.058, 1.68, 19.504], [7.748, 4.971, 26.826], [5.305, 4.976, 26.868], [4.791, 1.535, 21.588], [5.305, 8.47, 26.871], [4.984, 3.224, 25.055], [7.314, 5.093, 14.197], [0.715, 3.236, 21.19], [8.982, 4.66, 23.243], [7.212, 2.906, 18.522], [6.279, 5.081, 23.198], [6.453, 3.223, 26.449], [10.227, 10.222, 25.063], [4.654, 4.872, 21.398], [0.482, 7.395, 18.48], [2.1, 10.25, 22.734], [5.306, 1.475, 26.871], [7.699, 6.731, 24.871], [6.452, 10.222, 26.452], [3.594, 8.39, 22.953], [6.01, 9.97, 21.29], [7.436, 10.273, 22.811], [1.203, 6.723, 26.445], [2.098, 3.187, 22.763], [10.035, 1.521, 21.283], [6.269, 1.451, 22.974], [3.865, 8.473, 25.34], [6.448, 6.724, 26.452], [3.619, 5.054, 23.141], [8.501, 10.266, 21.052], [9.112, 8.474, 25.353], [8.792, 1.434, 23.128], [7.698, 10.224, 24.867], [7.511, 3.192, 22.763], [4.982, 6.725, 25.052], [10.56, 4.976, 26.873], [1.544, 5.028, 19.325], [2.501, 8.476, 26.818], [3.484, 10.433, 21.242], [10.228, 6.726, 25.059], [2.123, 6.74, 22.719], [10.048, 4.837, 21.538], [4.637, 4.336, 19.19], [3.868, 4.974, 25.337], [8.864, 8.264, 15.326], [3.21, 6.464, 20.883], [2.455, 3.225, 24.854], [9.88, 1.446, 19.331], [2.502, 4.97, 26.811], [4.363, 8.597, 20.952], [3.87, 1.473, 25.337], [9.116, 4.975, 25.352], [10.561, 1.474, 26.871], [10.231, 3.226, 25.059], [1.207, 10.22, 26.444], [1.019, 1.471, 22.917], [9.118, 1.474, 25.349], [2.501, 1.471, 26.808], [9.621, 10.768, 16.561], [8.845, 1.667, 17.715], [2.452, 6.729, 24.858], [10.559, 8.471, 26.876], [7.704, 3.229, 24.865], [6.822, 6.796, 22.963], [3.01, 6.708, 17.933], [1.961, 6.991, 19.185], [10.388, 3.339, 17.593], [8.261, 6.654, 22.098], [10.019, 9.494, 15.307], [7.807, 8.165, 17.946], [5.46, 2.996, 18.388], [5.984, 3.377, 21.408], [2.542, 8.533, 19.822], [9.247, 5.562, 19.702], [4.745, 2.389, 17.014], [10.046, 10.208, 13.79], [5.555, 8.602, 19.316], [3.547, 1.498, 23.242], [7.238, 9.418, 19.548], [0.573, 6.801, 21.182], [2.369, 4.188, 16.756], [5.603, 6.864, 21.555], [1.082, 5.0, 22.95], [9.095, 4.821, 12.603], [8.948, 8.827, 23.225], [8.271, 2.85, 16.066], [0.618, 10.181, 21.234], [6.054, 4.512, 16.834], [8.23, 6.568, 18.643], [1.064, 8.459, 23.031], [8.627, 5.774, 17.093], [3.475, 3.178, 21.3], [2.235, 2.308, 18.69], [7.574, 4.525, 15.91], [1.51, 3.69, 18.093], [8.715, 3.208, 21.19], [1.032, 8.846, 15.669]]}, "run_times": ["melt and quench of 2 cells with the learned potential PET-MAD, 64 runs (178 atoms): 2,289 to 5,426 s each on 4 vCPUs (AMD EPYC, Intel Xeon).", "r²SCAN relaxation, 127 runs (178 atoms): 216 to 880 s each on 16 vCPUs (AMD EPYC, Intel Xeon).", "HSE06 single point, 4 runs (178 atoms): 954 to 1,669 s each on 16 vCPUs (AMD EPYC, Intel Xeon)."]}